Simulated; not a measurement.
{"step": "W(CH3)6* → W(CH2)(CH3)5* + H*", "covered_by": "W*, 23 in the cell, or 18.5 a nm²", "face": "tetragonal WSi₂(112)", "about": "Part of a network of reactions for the thermal atomic layer deposition of WSi2 on itself. The slab was cut from the crystal at rev-vdW-DF2's lattice (a = 3.226, c = 7.858 Å), and is 8.4 Å thick, with its lowest 57% of atoms held and Si outermost. In rev-vdW-DF2 it had the lowest surface energy of 19 endings of 9 low-index faces that aren't polar, each in its smallest cell, at chemical potentials midway between those of the film's equilibria with its two neighbouring solids. In rev-vdW-DF2's tests of this slab with Cl, CO and an adatom, a finer k-mesh than the energies' moved an energy of adsorption by up to 0.005 eV (0.3%), a wider cell (where the site was the same) by 0.04 eV (2.4%), and more held layers by 0.09 eV (5.5%), where the percentages are of those energies' mean size. Its outer atoms shift off their symmetric places, in patterns that lie within 0.02 eV a cell of one another. The film is taken to be this form of the crystal, though it may grow in another, or be amorphous.", "method": "Plane-wave PAW DFT in our DFT code. rev-vdW-DF2 made the structures and vibrations, from starts that learned potentials proposed, and r²SCAN+rVV10, optB88-vdW and RPBE are single points on those structures. optB88-vdW is close kin to rev-vdW-DF2, so their agreement shows little. RPBE has no dispersion, so it binds large fragments too weakly, to the slab and to each other. A star marks what is adsorbed. Energies are electronic, with no zero-point energy unless they say so. PET-MAD ran with D3 dispersion. The slab is W24Si60, with its lowest 48 atoms held, in a cell of 1.24 nm² by 30 Å, with a dipole correction. Its k-mesh is 2×2 shifted for structures and 3×3 for energies, which are extrapolated from a Gaussian smearing of 0.2 eV. Each energy had a search for lower electronic states. rev-vdW-DF2's also tested for a magnet, and the other methods have spin only where it found one. In a bond or a structure the slab's atoms are marked (s) and the layer's (l), and z is from the slab's highest atom under the layer alone. Atoms count as bonded within 1.22 times the sum of their covalent radii plus 0.1 Å, and hollows of different stacking aren't told apart. Wavenumbers are with the slab held still, so by the reduced mass the stretch of a bond to one of its atoms is too low, by up to about half where that atom is much the lighter. The layer is held still too, so the stretch of a heavy atom's bond to one of its light atoms can be several times too low. The layer serves as the surface. Its atoms stay near their places in the lowest arrangement found in which all touch the slab, and none of the slab's moves by over about 1.8 Å. Each energy is taken against that layer alone. Whatever the equation names is added to the whole layer. Whether such a layer would form, or last at a process's temperature, isn't tested here. Each reactant and product is at its lowest found, in a cell of its own with the whole layer. But W(CH3)6* was sought by landing the free molecule, so a lower form may lie behind a barrier. A path may pass through such a form, and the values still count from the given one.", "the_layer_alone_in_rev-vdW-DF2": {"copies_by_their_bonds": {"W to 1 Si": 8, "W to 5 Si and 2 W": 5, "W to 2 Si": 4, "W to 3 Si and 1 W": 3, "W to 2 Si and 1 W": 2, "W to 5 Si and 1 W": 1}, "contacts_of_bonding_length_between_copies": {"W–W": 73}}, "search": "The learned potential PET-MAD began 18 scans and 40 guesses with the bonds half made, and refined the lowest. Another search began from a low pose of W(CH3)6* that DFT had relaxed. DFT tried only the lowest few paths, and a lower one may exist. Moves between sites are taken to be faster than the step.", "known_errors": ["Against 15 barriers of small molecules on Ru, Rh, Ir and NiAl, derived from measurements (three are those of functionals that match molecular beams, one of them RPBE), the mean absolute error was 0.41 eV (46% of the mean size) in rev-vdW-DF2, 0.50 (55%) in r²SCAN+rVV10, 0.35 (39%) in optB88-vdW and 0.16 (18%) in RPBE. On average rev-vdW-DF2 put the 7 from the gas 0.56 eV (77%) too low, the 5 splittings on the surface 0.29 eV (31%) too low and the 3 recombinations 0.28 eV (22%) too high. In rev-vdW-DF2, 29 differences between them of over 0.2 eV (0.87 on average) were 58% off, and 86% had the right sign. So rev-vdW-DF2 missed our pass mark (0.2 eV and 25%, with differences under 50% off and 85% right in sign). RPBE met it. Trends between faces are barely tested. No measured case had a halogen, a precursor or a large ligand, or was on Mo or a silicide.", "In all 26 whole reactions that were checked against tabulated enthalpies (of metal halides, carbonyls and RuO₄), all four methods put the way from the gaseous precursor to the film too far uphill, by a mean 1.6 to 1.9 eV a molecule (47% to 57% of the mean size). Their spread doesn't show this error, and how it's shared among the steps is unknown.", "That check is of clean faces. Among spectators only two values were checked, water's binding among O on Ru and CO's barrier to burning among O on Rh (with 0.44 of a layer, against the measured 0.5), and the mean absolute error was 0.18 eV (20% of the mean size) in rev-vdW-DF2, 0.33 (37%) in r²SCAN+rVV10, 0.18 (21%) in optB88-vdW and 0.27 (30%) in RPBE. These are too few for a pass.", "A lower arrangement may exist. A fragment that is no step's reactant has seldom had such a start.", "It found one for 1 of the 2 that had none.", "In 14 random cases with no spin in the narrower cells, VASP's r²SCAN+rVV10 gave the saddles' heights over their two ends within 0.008 eV of this program's on average (1.0% of their mean size), and 0.04 eV at worst."], "outcome": "On the lowest proposed path DFT couldn't converge this step's saddle, so the barrier is only an estimate, which may be too high or too low. The top is no stationary point: DFT relaxed it with its reacting coordinates held where PET-MAD's path was highest, and with springs on any other bond within the adsorbate that was about to part. Its distances from the slab were held too, as a first relaxation slid away from that point or was otherwise unsound. ", "in_rev-vdW-DF2": {"apart": {"W(CH3)6*": "W to 5 W; C to 1 W (×4); C to 2 W; H to 1 W (×3)", "H*": "H to 2 W"}, "at_the_top": {"bonds_to_the_slab_Å": {"W1–W(l)": [2.63, 2.97, 3.01, 3.04, 3.34], "C2–W(l)": [2.19], "C6–W(l)": [2.2, 2.33], "H8–W(l)": [1.81], "H9–W(l)": [2.09], "C18–W(l)": [2.33], "H20–W(l)": [2.0], "C22–W(l)": [2.16]}, "own_bonds_Å": {"W1–C2": 2.48, "W1–H3": 1.97, "C2–H3": 1.15, "W1–C6": 2.27, "C6–H9": 1.15, "W1–C10": 2.26, "W1–C14": 2.28, "W1–C18": 2.31, "C18–H20": 1.16, "W1–C22": 2.55}, "bader_charge_e": -1.53, "bader_charges_e": {"W1": 1.36, "C2": -0.46, "C6": -0.65, "C10": -0.3, "C14": -0.33, "C18": -0.4, "C22": -0.52}, "work_function_eV": {"the_layer_alone": 4.53, "with_it": 4.27}, "wavenumbers_cm-1": "931i 61 90 102 128 146 177 204 216 222 250 273 289 307 315 326 342 371 378 391 407 416 434 447 457 464 514 542 559 563 583 599 674 696 724 746 776 785 811 918 1003 1126 1165 1220 1269 1277 1302 1337 1343 1349 1359 1363 1384 1419 1422 1476 1485 1701 2357 2384 2408 2613 2854 2892 2901 2916 2937 2949 2970 2972 2976 2983 2987 3007 3050"}}, "notes": ["W(CH3)6* is bound differently on the clean face (no bond to the slab), so the two faces' values are of unlike states.", "The clean face's top is no saddle.", "Past the top further bonds part, to give W(CH2)(CH3)3* + 2 CH3* + H*, so the path doesn't end at the equation's products.", "The two faces' tops are bound in unlike ways, so their difference includes a change of path."], "doubts": ["Some of these results are doubtful; see the notes after them."], "notes_on_the_results": {"doubts": ["In rev-vdW-DF2 1 of 6 starts of W(CH3)6* didn't stay as they were.", "On PET-MAD 12 of 112 starts of W(CH3)6* broke up, so it may split as it lands. Its state is only the lowest that stayed whole.", "The layer itself may not last. In rev-vdW-DF2 a structure of it in which a copy rose out of contact with the slab lay 0.14 eV lower, and was set aside."]}, "run_times": ["a search for a fragment's layers with the learned potential PET-MAD (112 atoms): 5,081 s on 16 vCPUs (AMD EPYC).", "anneals by molecular dynamics, and relaxations with a learned potential, and not DFT (107 atoms): 39 s on one shared H100.", "relaxations with a learned potential, and not DFT (107 atoms): 2 s on one shared H100.", "rev-vdW-DF2 relaxation of a slab in our DFT code, 5 runs (107 atoms): 159 to 256 s each on 16 vCPUs (AMD EPYC, Intel Xeon).", "rev-vdW-DF2 single point on a slab in our DFT code, with a search for lower electronic states, 4 runs (107 to 132 atoms): 38 to 646 s each on 16 vCPUs (AMD EPYC, Intel Xeon).", "a search for a fragment's poses with the learned potential PET-MAD (132 atoms): 1,880 s on 16 vCPUs (Intel Xeon).", "a search for a step's saddles with the learned potential PET-MAD, 2 runs (132 atoms): 1,211 to 2,730 s each on 16 vCPUs (AMD EPYC, Intel Xeon).", "rev-vdW-DF2 search for a saddle and its ends in our DFT code, with the learned potential PET-MAD choosing the steps, 2 runs (132 atoms): 7,767 to 12,349 s each on 16 vCPUs (Intel Xeon).", "r²SCAN+rVV10 single point on a slab in our DFT code, with a search for lower electronic states, 2 runs (107 to 132 atoms): 255 to 412 s each on 16 vCPUs (AMD EPYC, Intel Xeon).", "optB88-vdW single point on a slab in our DFT code, with a search for lower electronic states, 2 runs (107 to 132 atoms): 81 to 123 s each on 16 vCPUs (AMD EPYC, Intel Xeon).", "RPBE single point on a slab in our DFT code, with a search for lower electronic states, 2 runs (107 to 132 atoms): 72 to 150 s each on 16 vCPUs (AMD EPYC, Intel Xeon).", "rev-vdW-DF2 relaxation of a held top in our DFT code, with the learned potential PET-MAD choosing the steps (132 atoms): 258 s on 16 vCPUs (Intel Xeon).", "rev-vdW-DF2 force constants of an adsorbate by finite differences in our DFT code, 5 runs (132 atoms): 623 to 1,168 s each on 16 vCPUs (Intel Xeon)."]}